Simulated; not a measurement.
{"material": "monolayer BiOCl on Ag(100)", "family": "contacts to monolayer semiconductors", "design": {"channel": "BiOCl", "contact": "Ag", "face": "(100)"}, "system": "monolayer BiOCl on Ag(100)", "channel": "BiOCl", "contact": "Ag", "contact_structure": "fcc", "contact_face": "(100)", "method": "One unstrained sheet on a slab of the contact, relaxed in r²SCAN+rVV10 by our DFT code, with 0.1 eV of Gaussian smearing, from a structure that the learned potential PET-MAD had chosen and relaxed. The Fermi level and the electrostatic potential are from r²SCAN+rVV10 single points in our DFT code. The work of separation is from r²SCAN+rVV10 single points on the whole and its two parts, in our DFT code. The free sheet's HSE06 band edges, from our DFT code, with spin–orbit shifts from HSE06 runs with and without the coupling in our DFT code, are placed by the electrostatic potential at the sheet's innermost atoms. The values are the cells' weighted mean. The sheet can shift the work function even of this contact's underside, so that is taken from a single point on each bare slab, with the contact's atoms left in place, in r²SCAN+rVV10 in our DFT code. The change in the vacuum level is counted from that bare underside too, so it includes any change that the sheet makes by moving the contact's top atoms. The check against measurements used spin–orbit shifts from r²SCAN+rVV10 in VASP, and wasn't repeated with the shifts that are used here.", "check_against_measurements": {"summary": "Against published spectra of 18 monolayers on clean conductors (such as those of Bruix et al.), hole barriers were 0.20 eV off (root mean square, and 0.64 at worst), and the change from one channel to another 0.13 eV off, while three monolayer transistors' electron barriers (Xing et al. and Liu et al.) were 0.16 to 0.63 eV under the calculated ones. The change from one contact to another is much less sure: in those spectra it was 0.23 eV off, no better than predicting no change (0.20), and in devices, mostly of thicker flakes that were calculated as one sheet, it was 0.34 eV off against 0.42, a gain that rests on one laboratory's series, with only 5 of 14 large calculated changes measured at half their size or more. One more measured contact gave no result, as its relaxation didn't settle. A later comparison, with one spectrum each of MoSSe, WSSe, PtTe₂, phosphorene, arsenene and PbI₂ (such as that of Sakano et al.), was worse: their hole barriers were 0.38 eV off (0.73 for phosphorene), and a change of channel 0.41 eV, against 0.73 for predicting none. Beyond those, only the dichalcogenides of Mo and W, PtSe₂, InSe and GaSe were compared. The other properties, the metallic compounds and most of the other contacts weren't.", "properties": {"electron barrier": {"bar": "missed, with an error of 0.23 eV in a change of contact in spectra, against 0.20 for predicting no change, though it met the bar in devices and, over all the spectra, for a change of channel", "least_change_taken_as_resolved": "0.45 eV"}, "hole barrier": {"bar": "missed, with an error of 0.23 eV in a change of contact in spectra, against 0.20 for predicting no change, though it met the bar in devices and, over all the spectra, for a change of channel", "least_change_taken_as_resolved": "0.45 eV"}}, "failed": {"a barrier's change between two contacts, against spectra": "an error in a change of 0.23 eV, against a bar of 0.40 and 0.20 for predicting no change, though it beat that against devices"}}, "limits": "This is an ideal, clean and static contact to an undoped sheet, unlike a metal that is evaporated straight onto one. The free sheet's edges are moved rigidly, which leaves out the contact's screening of the gap and the mixing of their states. Barriers read from transistors can be far lower. Only pure Fe, Co and Ni have spin, and no charge density wave is looked for, though a contact's free top layer can relax into one. A thin slab's work function and the change in its vacuum level swing with its thickness, and the sheet can settle differently on each slab. Here the two slabs' changes are 0.03 eV apart (0.7% of the work function).", "caution": "Some of these results are doubtful; see the notes after them.", "definitions": "The electron barrier is the sheet's conduction edge less the Fermi level, and the hole barrier the Fermi level less its valence edge. The spacing is between the two facing planes of atoms. The work of separation parts the two without letting either relax.", "free_sheet": {"structure": "matlockite type", "lattice_A": [3.851, 3.851], "ionisation_energy_eV": 8.152, "electron_affinity_eV": 4.731}, "values": {"electron_barrier_eV": -0.473, "hole_barrier_eV": 3.895, "work_function_of_slab_underside_eV": 4.265, "vacuum_level_change_on_adding_sheet_eV": 0.018, "rigid_work_of_separation_J_per_m2": 0.42, "spacing_between_outer_planes_A": 2.783}, "cells": [{"contact_thickness": "5 planes", "contact_strains": [-0.0041, -0.0041], "area_A2": 74.17, "weight": 0.5, "values": {"electron_barrier_eV": -0.476, "hole_barrier_eV": 3.897, "work_function_of_slab_underside_eV": 4.239, "vacuum_level_change_on_adding_sheet_eV": 0.033, "rigid_work_of_separation_J_per_m2": 0.419, "spacing_between_outer_planes_A": 2.784}, "largest_force_eV_per_A": 0.023, "structure_from_learned_potential": {"cell_A": [[3.851, 7.703, 0.0], [-7.703, 3.851, 0.0], [0.0, 0.0, 30.356]], "symbols": ["Bi", "Cl", "Bi", "O", "O", "Cl", "Bi", "Cl", "Bi", "O", "O", "Cl", "Bi", "Cl", "Bi", "O", "O", "Cl", "Bi", "Cl", "Bi", "O", "O", "Cl", "Bi", "Cl", "Bi", "O", "O", "Cl", "Ag", "Ag", "Ag", "Ag", "Ag", "Ag", "Ag", "Ag", "Ag", "Ag", "Ag", "Ag", "Ag", "Ag", "Ag", "Ag", "Ag", "Ag", "Ag", "Ag", "Ag", "Ag", "Ag", "Ag", "Ag", "Ag", "Ag", "Ag", "Ag", "Ag", "Ag", "Ag", "Ag", "Ag", "Ag", "Ag", "Ag", "Ag", "Ag", "Ag", "Ag", "Ag", "Ag", "Ag", "Ag"], "positions_A": [[-8.965, 11.633, 21.978], [-7.036, 13.557, 23.355], [-7.044, 13.559, 19.459], [-8.966, 13.556, 20.69], [-7.038, 11.632, 20.695], [-8.979, 11.619, 17.954], [-8.966, 15.484, 21.978], [-7.038, 17.41, 23.355], [-7.038, 17.412, 19.459], [-8.964, 17.409, 20.695], [-7.038, 15.48, 20.693], [-8.945, 15.472, 17.948], [-5.113, 7.781, 21.978], [-3.185, 9.707, 23.356], [-3.188, 9.704, 19.446], [-5.11, 9.708, 20.689], [-3.188, 7.783, 20.689], [-5.122, 7.795, 17.957], [-5.113, 11.632, 21.978], [-3.184, 13.558, 23.355], [-3.19, 13.553, 19.459], [-5.11, 13.557, 20.693], [-3.185, 11.63, 20.688], [-5.101, 11.644, 17.952], [-5.114, 15.484, 21.979], [-3.186, 17.41, 23.355], [-3.184, 17.407, 19.46], [-5.115, 17.409, 20.694], [-3.186, 15.486, 20.692], [-5.111, 15.481, 18.0], [-2.572, 7.703, 15.273], [0.009, 6.42, 15.252], [2.567, 5.144, 15.276], [-3.85, 5.146, 15.257], [-1.285, 3.854, 15.264], [1.28, 2.563, 15.25], [-5.135, 2.563, 15.271], [-2.574, 1.289, 15.255], [0.008, 0.002, 15.272], [-3.21, 9.629, 13.228], [-0.642, 8.345, 13.228], [1.926, 7.061, 13.228], [-4.493, 7.061, 13.228], [-1.926, 5.777, 13.228], [0.642, 4.493, 13.228], [-5.777, 4.493, 13.228], [-3.21, 3.21, 13.228], [-0.642, 1.926, 13.228], [0.0, 0.0, 11.136], [-5.135, 2.568, 11.136], [-2.568, 1.284, 11.136], [2.568, 5.135, 11.136], [-2.568, 7.703, 11.136], [0.0, 6.419, 11.136], [1.284, 2.568, 11.136], [-3.852, 5.135, 11.136], [-1.284, 3.852, 11.136], [-0.642, 1.926, 9.042], [-5.777, 4.493, 9.042], [-3.21, 3.21, 9.042], [1.926, 7.061, 9.042], [-3.21, 9.629, 9.042], [-0.642, 8.345, 9.042], [0.642, 4.493, 9.042], [-4.493, 7.061, 9.042], [-1.926, 5.777, 9.042], [-1.284, 3.852, 7.0], [1.284, 2.568, 7.0], [-3.852, 5.135, 7.0], [-2.568, 1.284, 7.0], [0.0, 0.0, 7.0], [-5.135, 2.568, 7.0], [0.0, 6.419, 7.0], [2.568, 5.135, 7.0], [-2.568, 7.703, 7.0]]}, "structure_after_dft": {"cell_A": [[3.851, 7.703, 0.0], [-7.703, 3.851, 0.0], [0.0, 0.0, 30.356]], "symbols": ["Bi", "Cl", "Bi", "O", "O", "Cl", "Bi", "Cl", "Bi", "O", "O", "Cl", "Bi", "Cl", "Bi", "O", "O", "Cl", "Bi", "Cl", "Bi", "O", "O", "Cl", "Bi", "Cl", "Bi", "O", "O", "Cl", "Ag", "Ag", "Ag", "Ag", "Ag", "Ag", "Ag", "Ag", "Ag", "Ag", "Ag", "Ag", "Ag", "Ag", "Ag", "Ag", "Ag", "Ag", "Ag", "Ag", "Ag", "Ag", "Ag", "Ag", "Ag", "Ag", "Ag", "Ag", "Ag", "Ag", "Ag", "Ag", "Ag", "Ag", "Ag", "Ag", "Ag", "Ag", "Ag", "Ag", "Ag", "Ag", "Ag", "Ag", "Ag"], "positions_A": [[-8.966, 11.628, 21.964], [-7.041, 13.553, 23.34], [-7.045, 13.557, 19.441], [-8.966, 13.554, 20.692], [-7.04, 11.63, 20.691], [-8.983, 11.62, 18.02], [-8.965, 15.481, 21.965], [-7.042, 17.406, 23.34], [-7.04, 17.411, 19.441], [-8.966, 17.407, 20.691], [-7.04, 15.48, 20.691], [-8.957, 15.466, 18.02], [-5.116, 7.779, 21.964], [-3.189, 9.704, 23.339], [-3.188, 9.704, 19.44], [-5.114, 9.706, 20.692], [-3.191, 7.78, 20.692], [-5.123, 7.796, 18.021], [-5.114, 11.631, 21.964], [-3.187, 13.555, 23.34], [-3.189, 13.551, 19.441], [-5.112, 13.555, 20.691], [-3.186, 11.63, 20.692], [-5.099, 11.638, 18.021], [-5.114, 15.481, 21.961], [-3.189, 17.408, 23.34], [-3.184, 17.408, 19.441], [-5.116, 17.407, 20.691], [-3.188, 15.484, 20.691], [-5.116, 15.48, 18.046], [-2.569, 7.703, 15.25], [0.011, 6.415, 15.231], [2.568, 5.139, 15.251], [-3.846, 5.148, 15.233], [-1.284, 3.85, 15.247], [1.28, 2.556, 15.23], [-5.136, 2.566, 15.249], [-2.58, 1.288, 15.232], [0.003, -0.001, 15.25], [-3.21, 9.629, 13.208], [-0.642, 8.345, 13.208], [1.926, 7.061, 13.208], [-4.493, 7.061, 13.208], [-1.926, 5.777, 13.208], [0.642, 4.493, 13.208], [-5.777, 4.493, 13.208], [-3.21, 3.21, 13.208], [-0.642, 1.926, 13.208], [0.0, 0.0, 11.128], [-5.135, 2.568, 11.128], [-2.568, 1.284, 11.128], [2.568, 5.135, 11.128], [-2.568, 7.703, 11.128], [0.0, 6.419, 11.128], [1.284, 2.568, 11.128], [-3.852, 5.135, 11.128], [-1.284, 3.852, 11.128], [-0.642, 1.926, 9.054], [-5.777, 4.493, 9.054], [-3.21, 3.21, 9.054], [1.926, 7.061, 9.054], [-3.21, 9.629, 9.054], [-0.642, 8.345, 9.054], [0.642, 4.493, 9.054], [-4.493, 7.061, 9.054], [-1.926, 5.777, 9.054], [-1.284, 3.852, 7.017], [1.284, 2.568, 7.017], [-3.852, 5.135, 7.017], [-2.568, 1.284, 7.017], [0.0, 0.0, 7.017], [-5.135, 2.568, 7.017], [0.0, 6.419, 7.017], [2.568, 5.135, 7.017], [-2.568, 7.703, 7.017]]}}, {"contact_thickness": "6 planes", "contact_strains": [-0.0041, -0.0041], "area_A2": 74.17, "weight": 0.5, "values": {"electron_barrier_eV": -0.47, "hole_barrier_eV": 3.892, "work_function_of_slab_underside_eV": 4.29, "vacuum_level_change_on_adding_sheet_eV": 0.003, "rigid_work_of_separation_J_per_m2": 0.42, "spacing_between_outer_planes_A": 2.782}, "largest_force_eV_per_A": 0.004, "structure_from_learned_potential": {"cell_A": [[3.851, 7.703, 0.0], [-7.703, 3.851, 0.0], [0.0, 0.0, 32.45]], "symbols": ["Bi", "Cl", "Bi", "O", "O", "Cl", "Bi", "Cl", "Bi", "O", "O", "Cl", "Bi", "Cl", "Bi", "O", "O", "Cl", "Bi", "Cl", "Bi", "O", "O", "Cl", "Bi", "Cl", "Bi", "O", "O", "Cl", "Ag", "Ag", "Ag", "Ag", "Ag", "Ag", "Ag", "Ag", "Ag", "Ag", "Ag", "Ag", "Ag", "Ag", "Ag", "Ag", "Ag", "Ag", "Ag", "Ag", "Ag", "Ag", "Ag", "Ag", "Ag", "Ag", "Ag", "Ag", "Ag", "Ag", "Ag", "Ag", "Ag", "Ag", "Ag", "Ag", "Ag", "Ag", "Ag", "Ag", "Ag", "Ag", "Ag", "Ag", "Ag", "Ag", "Ag", "Ag", "Ag", "Ag", "Ag", "Ag", "Ag", "Ag"], "positions_A": [[-8.967, 11.631, 24.073], [-7.037, 13.554, 25.449], [-7.045, 13.556, 21.554], [-8.967, 13.554, 22.784], [-7.039, 11.63, 22.79], [-8.98, 11.616, 20.051], [-8.967, 15.481, 24.072], [-7.039, 17.407, 25.449], [-7.039, 17.41, 21.554], [-8.964, 17.407, 22.79], [-7.039, 15.478, 22.788], [-8.945, 15.47, 20.045], [-5.114, 7.779, 24.072], [-3.186, 9.705, 25.45], [-3.189, 9.702, 21.54], [-5.111, 9.706, 22.783], [-3.189, 7.781, 22.783], [-5.123, 7.793, 20.053], [-5.114, 11.629, 24.072], [-3.185, 13.556, 25.449], [-3.19, 13.55, 21.554], [-5.11, 13.555, 22.787], [-3.186, 11.628, 22.782], [-5.102, 11.643, 20.048], [-5.115, 15.482, 24.074], [-3.186, 17.408, 25.449], [-3.185, 17.405, 21.554], [-5.116, 17.407, 22.789], [-3.187, 15.484, 22.787], [-5.112, 15.479, 20.096], [-2.572, 7.702, 17.369], [0.01, 6.419, 17.347], [2.568, 5.144, 17.372], [-3.85, 5.146, 17.352], [-1.284, 3.854, 17.36], [1.28, 2.563, 17.346], [-5.134, 2.562, 17.366], [-2.573, 1.289, 17.351], [0.01, 0.002, 17.368], [-3.21, 9.629, 15.324], [-0.642, 8.345, 15.324], [1.926, 7.061, 15.324], [-4.493, 7.061, 15.324], [-1.926, 5.777, 15.324], [0.642, 4.493, 15.324], [-5.777, 4.493, 15.324], [-3.21, 3.21, 15.324], [-0.642, 1.926, 15.324], [0.0, 0.0, 13.231], [-5.135, 2.568, 13.231], [-2.568, 1.284, 13.231], [2.568, 5.135, 13.231], [-2.568, 7.703, 13.231], [0.0, 6.419, 13.231], [1.284, 2.568, 13.231], [-3.852, 5.135, 13.231], [-1.284, 3.852, 13.231], [-0.642, 1.926, 11.137], [-5.777, 4.493, 11.137], [-3.21, 3.21, 11.137], [1.926, 7.061, 11.137], [-3.21, 9.629, 11.137], [-0.642, 8.345, 11.137], [0.642, 4.493, 11.137], [-4.493, 7.061, 11.137], [-1.926, 5.777, 11.137], [-1.284, 3.852, 9.042], [1.284, 2.568, 9.042], [-3.852, 5.135, 9.042], [-2.568, 1.284, 9.042], [0.0, 0.0, 9.042], [-5.135, 2.568, 9.042], [0.0, 6.419, 9.042], [2.568, 5.135, 9.042], [-2.568, 7.703, 9.042], [-1.926, 5.777, 7.0], [0.642, 4.493, 7.0], [-4.493, 7.061, 7.0], [-3.21, 3.21, 7.0], [-0.642, 1.926, 7.0], [-5.777, 4.493, 7.0], [-0.642, 8.345, 7.0], [1.926, 7.061, 7.0], [-3.21, 9.629, 7.0]]}, "structure_after_dft": {"cell_A": [[3.851, 7.703, 0.0], [-7.703, 3.851, 0.0], [0.0, 0.0, 32.45]], "symbols": ["Bi", "Cl", "Bi", "O", "O", "Cl", "Bi", "Cl", "Bi", "O", "O", "Cl", "Bi", "Cl", "Bi", "O", "O", "Cl", "Bi", "Cl", "Bi", "O", "O", "Cl", "Bi", "Cl", "Bi", "O", "O", "Cl", "Ag", "Ag", "Ag", "Ag", "Ag", "Ag", "Ag", "Ag", "Ag", "Ag", "Ag", "Ag", "Ag", "Ag", "Ag", "Ag", "Ag", "Ag", "Ag", "Ag", "Ag", "Ag", "Ag", "Ag", "Ag", "Ag", "Ag", "Ag", "Ag", "Ag", "Ag", "Ag", "Ag", "Ag", "Ag", "Ag", "Ag", "Ag", "Ag", "Ag", "Ag", "Ag", "Ag", "Ag", "Ag", "Ag", "Ag", "Ag", "Ag", "Ag", "Ag", "Ag", "Ag", "Ag"], "positions_A": [[-8.966, 11.628, 24.023], [-7.04, 13.553, 25.404], [-7.044, 13.555, 21.5], [-8.967, 13.553, 22.751], [-7.041, 11.629, 22.751], [-8.982, 11.618, 20.087], [-8.965, 15.48, 24.023], [-7.042, 17.406, 25.404], [-7.04, 17.409, 21.5], [-8.966, 17.406, 22.751], [-7.04, 15.478, 22.751], [-8.955, 15.467, 20.086], [-5.116, 7.777, 24.023], [-3.189, 9.703, 25.403], [-3.189, 9.702, 21.499], [-5.114, 9.705, 22.751], [-3.191, 7.778, 22.751], [-5.124, 7.793, 20.088], [-5.115, 11.63, 24.023], [-3.188, 13.555, 25.404], [-3.19, 13.55, 21.5], [-5.113, 13.554, 22.75], [-3.187, 11.628, 22.751], [-5.102, 11.638, 20.087], [-5.114, 15.48, 24.022], [-3.189, 17.407, 25.404], [-3.186, 17.406, 21.5], [-5.117, 17.406, 22.751], [-3.189, 15.482, 22.75], [-5.115, 15.479, 20.112], [-2.57, 7.702, 17.315], [0.012, 6.415, 17.303], [2.568, 5.139, 17.316], [-3.847, 5.147, 17.305], [-1.284, 3.851, 17.314], [1.278, 2.557, 17.302], [-5.135, 2.565, 17.314], [-2.579, 1.29, 17.304], [0.004, -0.001, 17.316], [-3.21, 9.629, 15.3], [-0.642, 8.345, 15.3], [1.926, 7.061, 15.3], [-4.493, 7.061, 15.3], [-1.926, 5.777, 15.3], [0.642, 4.493, 15.3], [-5.777, 4.493, 15.3], [-3.21, 3.21, 15.3], [-0.642, 1.926, 15.3], [0.0, 0.0, 13.234], [-5.135, 2.568, 13.234], [-2.568, 1.284, 13.234], [2.568, 5.135, 13.234], [-2.568, 7.703, 13.234], [0.0, 6.419, 13.234], [1.284, 2.568, 13.234], [-3.852, 5.135, 13.234], [-1.284, 3.852, 13.234], [-0.642, 1.926, 11.158], [-5.777, 4.493, 11.158], [-3.21, 3.21, 11.158], [1.926, 7.061, 11.158], [-3.21, 9.629, 11.158], [-0.642, 8.345, 11.158], [0.642, 4.493, 11.158], [-4.493, 7.061, 11.158], [-1.926, 5.777, 11.158], [-1.284, 3.852, 9.096], [1.284, 2.568, 9.096], [-3.852, 5.135, 9.096], [-2.568, 1.284, 9.096], [0.0, 0.0, 9.096], [-5.135, 2.568, 9.096], [0.0, 6.419, 9.096], [2.568, 5.135, 9.096], [-2.568, 7.703, 9.096], [-1.926, 5.777, 7.084], [0.642, 4.493, 7.084], [-4.493, 7.061, 7.084], [-3.21, 3.21, 7.084], [-0.642, 1.926, 7.084], [-5.777, 4.493, 7.084], [-0.642, 8.345, 7.084], [1.926, 7.061, 7.084], [-3.21, 9.629, 7.084]]}}], "notes_on_the_results": {"notes": ["in the slab's own method the sheet's conduction edge lies at −0.26 eV from the Fermi level, so with 0.1 eV of smearing electrons enter that band and hold the Fermi level there; the electron barrier uses HSE06's edge with its spin–orbit shift, which lies at −0.21 eV from that one", "a negative electron barrier means that there is none, and its size is overstated, by up to 0.21 eV, since in the slab's own method, which has no spin–orbit coupling, that band begins to fill so much later"]}, "run_times": ["starting structure from the learned potential PET-MAD, 2 runs (75 to 84 atoms): 29 to 39 s each on 16 vCPUs (AMD EPYC).", "r²SCAN+rVV10 relaxation in our DFT code, 2 runs (75 to 84 atoms): 321 to 494 s each on 16 vCPUs (AMD EPYC).", "r²SCAN+rVV10 single point in our DFT code, 2 runs (75 to 84 atoms): 132 to 152 s each on 60 vCPUs (AMD EPYC, Intel Xeon).", "r²SCAN+rVV10 single points on the whole and its two parts in our DFT code, 2 runs (75 to 84 atoms): 170 to 192 s each on 16 vCPUs (AMD EPYC).", "single point in r²SCAN+rVV10, in our DFT code (45 atoms): 57 s on 8 vCPUs (AMD EPYC).", "single point in r²SCAN+rVV10, in our DFT code (54 atoms): 41 s on 16 vCPUs (AMD EPYC).", "HSE06 run on the free sheet of BiOCl for its spin–orbit shifts, without the coupling, started from r²SCAN, in our DFT code (6 atoms): 737 s on 16 vCPUs (Intel Xeon).", "HSE06 run on the free sheet of BiOCl for its spin–orbit shifts, with the coupling, started from r²SCAN, in our DFT code (6 atoms): 1,462 s on 16 vCPUs (Intel Xeon)."]}